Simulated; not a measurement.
{"formula": "CsNS2O4F2", "space_group": "P2_1/c", "property": "surface energy and band edges", "of": {"face": "(0 1 0)", "termination": "O, with O at 0.22 Å and SO2 at 0.78 Å beneath it as cut"}, "method": {"name": "r²SCAN on a slab, with HSE06 for the band edges that are marked so", "program": "dft", "known_error": "In our tests on ten faces, ionisation energies were on average 0.4 eV off in HSE06 and 0.8 in r²SCAN, and up to 1.1 and 1.7 too low (MgO), and seven faces' affinities 0.3 and 0.4 eV off on average, and up to 0.9 and 1.2; the surface energy is untested."}, "notes": ["The cut parts a slightly buckled plane of atoms, and a face that ends in the whole plane can have very different values.", "The cut breaks 7.2 Cs–O (3.11 to 3.22 Å) and 2.4 Cs–F (3.76 Å) bonds per nm², for the two new faces together.", "The slab is bare and stoichiometric. A learned potential (PET-OMat) chose its cut and starting positions, from which r²SCAN relaxed it, with its middle held. A reconstruction may have been missed.", "The remaining notes are on the crystal's structure and ground state.", "The gap in r²SCAN is typically 20 to 30% too narrow, by our tests."], "caution": "Some of these results are doubtful; see the notes after them.", "structure": {"cell": {"a": 7.913, "b": 8.479, "c": 12.163, "beta": 120.49}, "sites": [["Cs", "4e", 0.2328, 0.2422, 0.0901], ["N", "4e", 0.3888, 0.7092, 0.4466], ["S", "4e", 0.2152, 0.6044, 0.3447], ["S", "4e", 0.3595, 0.6827, 0.041], ["O", "4e", 0.0943, 0.535, 0.3882], ["O", "4e", 0.1773, 0.5986, 0.9849], ["O", "4e", 0.2885, 0.5091, 0.2815], ["O", "4e", 0.4619, 0.1011, 0.3778], ["F", "4e", 0.0734, 0.7275, 0.24], ["F", "4e", 0.3409, 0.693, 0.6335]], "relaxed_in": "r²SCAN", "starting_structure": "a calculated one from the Materials Project", "slab": {"atoms": 120, "thickness_A": 25.4, "surface_cell": {"a": 7.91, "b": 10.63, "gamma": 99.4}}}, "values": {"surface_energy_J_per_m2": 0.097, "ionisation_energy_eV": 8.09, "electron_affinity_eV": 1.53, "ionisation_energy_hse06_eV": 8.91, "electron_affinity_hse06_eV": 1.27, "gap_at_face_eV": 6.56, "tensile_surface_stress_averaged_over_directions_N_per_m": 0.1, "outer_atoms_move_out_from_slab_middle_A": {"O": -0.2}}, "ground_state": {"method": "r²SCAN", "program": "dft", "energy_above_hull_meV_per_atom": 105, "magnetic_order": "none"}, "notes_on_the_results": {"notes": ["The face is weakly bound and r²SCAN lacks long-range dispersion forces, so its surface energy may be too low.", "The gap is wider than any in our tests, so the band edges may be off by more than in those."]}, "run_times": {"this_property": ["The learned potential PET-OMat, first guess at the structure, which DFT may not use (40 atoms): 9 s on 4 vCPUs (AMD EPYC).", "The learned potential PET-OMat, screening and relaxations of candidate slabs, 4 runs: from 4.0 min (at most 128 atoms, 1 face) to 18 min (at most 128 atoms, 12 faces) on 16 vCPUs (AMD EPYC), summing to 38 min.", "r²SCAN relaxation in a fixed cell, 6 runs (cell with vacuum): from 54 s (120 atoms, 4 k-points, 7 steps) to 3.7 min (120 atoms, 6 k-points, 8 steps) on 16 vCPUs (Intel Xeon), summing to 12 min.", "r²SCAN single point, 12 runs: from 12 s (40 atoms, 18 k-points) to 78 s (120 atoms, 9 k-points, cell with vacuum) on 16 vCPUs, summing to 7.9 min.", "r²SCAN single point with band energies, 3 runs (120 atoms, cell with vacuum): from 1.7 min (6 k-points, bands at 17 k-points) to 4.6 min (9 k-points, bands at 16 k-points) on 16 vCPUs, summing to 8.2 min.", "r²SCAN single point with band energies (40 atoms, 12 k-points, bands at 1 k-point): 30 s on 4 vCPUs (Intel Xeon).", "HSE06 single point with band energies (40 atoms, 12 k-points, bands at 1 k-point): 25 s on 32 vCPUs (Intel Xeon).", "HSE06 single point, 3 runs (80 atoms, 4 k-points, cell with vacuum): 1.7 to 2.7 min each on 16 vCPUs (Intel Xeon), summing to 6.5 min.", "Together these used 20 vCPU-hours.", "These runs were for 3 cuts of its faces together."]}}